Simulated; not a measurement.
{"formula": "EuZn5", "space_group": "P6/mmm", "property": "altermagnetism and spin splitting", "method": {"name": "r²SCAN", "program": "dft", "known_error": "Its classing of a given order agreed with a second analysis for all 137 antiferromagnets in our tests, so it is as sure as the calculated order and structure."}, "notes": ["These values belong to the calculated collinear order, which may well not be the real one, and another order would have others.", "The remaining notes are on the crystal's structure and ground state.", "r²SCAN puts Eu's filled 4f levels too high, which narrows the gap of a compound of divalent Eu or closes it, and its volume can be 5% too small.", "r²SCAN can choose the wrong magnetic order in a metal."], "caution": "The crystal's structure or ground state is in some doubt; see the notes after the results.", "values": {"is_altermagnet": false, "largest_spin_moment_within_a_sphere_μB": 6.77}, "structure": {"cell": {"a": 5.373, "c": 4.198}, "sites": [["Eu", "1a", 0, 0, 0], ["Zn", "2c", "1/3", "2/3", 0], ["Zn", "3g", 0.5, 0, 0.5]], "relaxed_in": "r²SCAN", "starting_structure": "a measured one from the Crystallography Open Database"}, "ground_state": {"method": "r²SCAN", "program": "dft", "energy_above_hull_meV_per_atom": 0, "magnetic_order": "antiferromagnetic"}, "notes_on_the_results": {"notes": ["In the calculated order, spins are opposed in all of the Eu–Eu pairs at 4.20 Å and in 2/3 at 5.37 Å. The real crystal's pattern can be another.", "It isn't an altermagnet, since a translation takes one spin's atoms to the other's, which makes the two spins' bands the same at every k-point. None of the orders that were searched is one.", "The remaining notes are on the crystal's structure and ground state.", "Its volume ends 5% smaller than in the measured structure from which it began, which is beyond the usual error.", "A non-collinear magnetic order, of which none was calculated, is likely to be lower.", "In its magnetic order, a distortion strains the crystal by up to 0.3%, which is averaged out in the structure that is given."]}}